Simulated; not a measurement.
{"film": "hydrogenated amorphous silicon, with 10% H", "gas": "HCl", "bond": "Si–Si", "reaction": "Si–Si + HCl → Si–Cl + H–Si", "method": "Plane-wave PAW DFT in VASP 6.6.1, at Γ, in fixed periodic cells with one molecule and no spin. The learned potential PET-MAD, with D3(BJ), proposed paths from each bond's roomiest sides, chose the bonds that DFT repeats, and chose the optimiser's steps. r²SCAN+rVV10 converged every minimum and saddle on its own forces at 400 eV, and relaxed down both sides of each saddle. Vibrations, and the energies that an outcome or a doubt quotes, are also at those settings. The other energies are single points at those structures, at 600 eV and with harder PAW datasets for most non-metals, in r²SCAN+rVV10, r²SCAN, rev-vdW-DF2 and PBE0-D3(BJ), of which the last three may prefer other structures. The top and the products were also tried as a triplet and with opposed spins, in r²SCAN+rVV10.", "cells": "The film is modelled by 6 periodic cells, with no surface, which were chosen from 20 for a low energy, a wide gap and few dangling bonds. First learned NEP potentials quenched them from the melt at a median of about 20 K/ps and a chosen density, with springs against gas molecules, and the learned PET-MAD-S 1.6 annealed those. r²SCAN, in an earlier build of our DFT code, then aged each by keeping whichever of over 100 local disturbances lowered it, and r²SCAN+rVV10 relaxed it to zero stress. This record uses 3 of them, with their atoms relaxed again in VASP.", "atoms_in_a_cell": {"H": 12, "Si": 108}, "check_against_measurements": "These reactions missed our check against the literature, which is thin, and covers only H₂O and H₂ at Si–O, Ge–O, Si–Si and Si–N. With zero-point energies, r²SCAN+rVV10's lowest energies of reaction were 0.5 to 1.6 eV under four measured enthalpies, in silica, a sodium silicate and amorphous silicon, with one sign right. That mean error of 1.1 eV, or 530% of their size, misses both our first mark of 35% and the looser 0.3 eV that replaced it. Looking afterwards, we found each measured value between our lowest and typical ones, so these quickly made cells' most strained bonds are probably weaker than those that such measurements see. Only two of three measured orders were right, as H₂ came out harder to free from silicon than from its nitride. Two barriers met their mark of 25% on average, which says little: H₂'s release from silicon was 36% too high, and SiO₂'s typical barrier for H₂O matched a value that a model only extrapolates from the growth of cracks.", "known_errors": "In 14 such reactions of small molecules, all four functionals put the top too low against CCSD(T), by 0.16 to 0.23 eV on average (12 to 18%). So their agreement doesn't bound the error, and a rate may be 10³ to 10⁴ times too high at 25 °C, though tunnelling would raise the true one. Their energies of reaction were 0.03 to 0.05 eV off (4 to 8%). At 26 bonds in films, none of them a sulphide or selenide, our second DFT code agreed in r²SCAN+rVV10 to about 0.01 eV (1 to 2%). So did a 2×2×2 mesh, but for In₂O₃ and silicon's Si–Si, where it was 0.05 to 0.08 eV higher (3 to 13%). The search can miss the molecule's lowest pose near a bond, which leaves a barrier too low. The rest is by the learned potential. In a cell twice as wide, tops moved by 0.05 eV on average (3%) and products by 0.08 eV (13%), mostly down. The choice of random bonds leaves a typical value unsure by about 0.2 eV (11% of a top, and 27% of an energy of reaction), and a lowest value depends on these cells' few most strained bonds. In eight cases of silicon's compounds with no metal, a search with twice the effort moved no lowest or median top or energy of reaction by over 0.07 eV (7% of their mean size).", "definitions": "The molecule H–Y splits across one of the film's bonds M–X, to give M–Y and X–H. Here M is Si, X is Si, and Y is the molecule's Cl. Energies over the free gas include the strain of making room in a cell of fixed volume, which a surface would spare, and which can outweigh the bonds' own energies in a dense film or for a large molecule. The molecule reacts alone, inside the film. A second molecule, a surface, a charge or a radical can lower the barrier greatly. Other reactions, as where H goes to an atom that isn't bonded to M, weren't searched, and may be easier or end lower. These products too may lie lower once they have moved further apart. The top is the path's highest saddle, and the barrier counts from the lowest minimum found before it, which is usually the intact molecule near the bond or bound to M. Its way through the film to that minimum isn't included, and may be the slower step. The potential also proposed other forms of the molecule and of the products near the path's two ends, and the ways between those and the path weren't followed. The energy of reaction is that of the products' lowest form found. Where the film relaxed lower once the gas was taken away, energies count from that. Rates are for one bond, by harmonic transition-state theory, with no tunnelling or back reaction. Only the molecule, M, X and X's own H vibrate, none more softly than 60 cm⁻¹. A prefactor goes with the barrier as given, and so holds the zero-point term. The rate at 1 bar is the rate once there times the chance that a molecule is there, in equilibrium with an ideal gas, and free energies have each gas at 1 bar. The film needn't last at these temperatures.", "search": "The cells have 1260 such bonds, counting each from both ends. The potential searched 24 at random, and 24 more whose tops or products were their cell's lowest in a quicker look at the rest. At the random ones it found products that didn't last at 16, a saddle at 4, the molecule falling apart once it was put there at 3 and other bonds reacting too or instead at 1. Those counts aren't DFT's. At each bond with a barrier the potential then tried eight more poses of the intact molecule, and any in which the film had moved far or settled was passed over. DFT relaxed the lowest if it looked likely to add at least 0.08 eV and a tenth to the barrier, beyond any lasting change of the film at the path's start. ", "summary_eV": {"the lowest top over the free gas": {"r²SCAN+rVV10": -0.06, "r²SCAN": 0.22, "rev-vdW-DF2": -0.09, "PBE0-D3(BJ)": -0.07, "note": "Of the 6 bonds studied, the molecule falls apart with no barrier once it's put there at 1 and splits at another bond first at 1. The lowest start with no barrier lies about 1.0 eV over the free gas, in r²SCAN+rVV10. M and X stay bonded."}, "the barrier at the bond with the lowest top": {"r²SCAN+rVV10": 0.11, "r²SCAN": 0.12, "rev-vdW-DF2": 0.07, "PBE0-D3(BJ)": 0.18, "note": "Of the 6 bonds studied, the molecule falls apart with no barrier once it's put there at 1 and splits at another bond first at 1. M and X stay bonded."}, "the lowest energy of reaction": {"r²SCAN+rVV10": -1.74, "r²SCAN": -1.48, "rev-vdW-DF2": -1.64, "PBE0-D3(BJ)": -1.94}, "a typical top over the free gas": {"r²SCAN+rVV10": 0.8, "r²SCAN": 1.1, "rev-vdW-DF2": 0.64, "PBE0-D3(BJ)": 0.7, "note": "It's over 2 bonds. The potential found a path of this reaction's own at only 7 of 24 random bonds. Of the 3 typical bonds studied, the molecule splits at another bond first at 1. M and X stay bonded at 1 of them."}, "a typical barrier": {"r²SCAN+rVV10": 0.55, "r²SCAN": 0.56, "rev-vdW-DF2": 0.46, "PBE0-D3(BJ)": 0.58, "note": "It's over 2 bonds. The potential found a path of this reaction's own at only 7 of 24 random bonds. Of the 3 typical bonds studied, the molecule splits at another bond first at 1. M and X stay bonded at 1 of them."}, "a typical energy of reaction": {"r²SCAN": 0.69, "rev-vdW-DF2": 0.31, "PBE0-D3(BJ)": 0.2, "note": "It's over 3 bonds. The potential found a path of this reaction's own at only 7 of 24 random bonds. M and X stay bonded at 1 of them."}}, "methods_agree_on": {"the sign of the lowest energy of reaction": true, "the sign of a typical energy of reaction": true, "the order of the bonds' tops": true, "the order of their energies of reaction": true}, "bonds": [{"cell": 1, "atoms_M_and_X": [70, 118], "chosen_for": "a low top", "outcome": "The path has one saddle. M and X stay bonded in the products.", "over_the_free_gas_and_the_bare_film_eV": {"before the top": {"r²SCAN+rVV10": -0.17, "r²SCAN": 0.11, "rev-vdW-DF2": -0.17, "PBE0-D3(BJ)": -0.25}, "top": {"r²SCAN+rVV10": -0.06, "r²SCAN": 0.22, "rev-vdW-DF2": -0.09, "PBE0-D3(BJ)": -0.07}, "products": {"r²SCAN+rVV10": -0.91, "r²SCAN": -0.62, "rev-vdW-DF2": -0.97, "PBE0-D3(BJ)": -1.08}}, "barrier_eV": {"r²SCAN+rVV10": 0.11, "r²SCAN": 0.12, "rev-vdW-DF2": 0.07, "PBE0-D3(BJ)": 0.18}, "r²SCAN+rVV10": {"zero-point_energies_to_add_eV": {"before the top": 0.03, "top": -0.06, "products": 0.05}, "top's_imaginary_wavenumber_with_the_rest_of_the_film_held_per_cm": 812, "bare_film": {"M's_neighbours_Å": "Si 2.29, Si 2.35, Si 2.40, Si 2.43", "X's_neighbours_Å": "Si 2.29, Si 2.30, Si 2.41, Si 2.45", "angles_at_X_from_M_degrees": [62, 111, 138], "distances_Å": {"M–X": 2.29}, "Bader_charges": {"M": -0.11, "X": -0.19}, "gap_at_Γ_eV": {"r²SCAN+rVV10": 1.17, "PBE0-D3(BJ)": 2.23}}, "before the top": {"distances_Å": {"M–X": 2.33, "M–Y": 3.16, "Y–H": 1.35, "X–H": 2.36}, "Bader_charges": {"M": 0.0, "X": -0.28, "Y": -0.42, "H": 0.28}, "Y's_neighbours_Å": "H 1.35", "gap_at_Γ_eV": {"r²SCAN+rVV10": 1.17, "PBE0-D3(BJ)": 2.23}}, "top": {"distances_Å": {"M–X": 2.38, "M–Y": 2.88, "Y–H": 1.62, "X–H": 1.94}, "Bader_charges": {"M": 0.12, "X": -0.24, "Y": -0.54, "H": -0.01}, "gap_at_Γ_eV": {"r²SCAN+rVV10": 1.15, "PBE0-D3(BJ)": 2.21}}, "products": {"distances_Å": {"M–X": 2.69, "M–Y": 2.14, "Y–H": 2.49, "X–H": 1.62}, "Bader_charges": {"M": 0.75, "X": 0.04, "Y": -0.74, "H": -0.74}, "Y's_neighbours_Å": "Si 2.14", "other_bonds_changed": {"made": {"Si(M)–H(H)": 1}}, "gap_at_Γ_eV": {"r²SCAN+rVV10": 1.11, "PBE0-D3(BJ)": 2.17}}, "atoms_about_M_at_the_top_Å": "Si(M) 0.00 0.00 0.00; H(H) -0.72 -1.50 -0.91; Si -1.51 0.06 1.80; Si 2.34 -0.26 0.25; Si(X) 0.93 -2.18 -0.17; Si 0.15 1.69 -1.66; Cl(Y) -2.18 -1.12 -1.50; Si 0.10 -3.63 1.56; Si 2.17 -3.40 -1.69; H -2.24 -1.88 -4.03; H -4.66 -2.03 -0.36; H -4.47 -1.43 -2.70", "rates": {"25 °C": {"log10_prefactor_per_s": 14.0, "log10_rate_once_there_per_s": 12.1, "log10_rate_at_1_bar_per_s": 7.7, "its_range_over_the_methods": [2.9, 8.3], "free_energy_of_reaction_eV": -0.43}, "400 °C": {"log10_prefactor_per_s": 13.4, "log10_rate_once_there_per_s": 12.6, "log10_rate_at_1_bar_per_s": 6.7, "its_range_over_the_methods": [4.6, 7.0], "free_energy_of_reaction_eV": 0.13}, "900 °C": {"log10_prefactor_per_s": 13.3, "log10_rate_once_there_per_s": 12.8, "log10_rate_at_1_bar_per_s": 6.6, "its_range_over_the_methods": [5.4, 6.8], "free_energy_of_reaction_eV": 0.84}}}}, {"cell": 1, "atoms_M_and_X": [99, 70], "chosen_for": "low products", "outcome": "Once put beside the bond, the molecule falls apart with no barrier. It was let go from a structure that the potential had relaxed with the molecule held together, which is no minimum, and which r²SCAN+rVV10 at 400 eV puts about 1.0 eV over the free gas. The products' lowest form is 1.21 eV under the path's own end.", "over_the_free_gas_and_the_bare_film_eV": {"products": {"r²SCAN+rVV10": -1.74, "r²SCAN": -1.48, "rev-vdW-DF2": -1.64, "PBE0-D3(BJ)": -1.94}}, "r²SCAN+rVV10": {"zero-point_energies_to_add_eV": {"products": 0.07}, "bare_film": {"M's_neighbours_Å": "Si 2.33, Si 2.38, Si 2.43, Si 2.45", "X's_neighbours_Å": "Si 2.29, Si 2.35, Si 2.40, Si 2.43", "angles_at_X_from_M_degrees": [62, 91, 119], "distances_Å": {"M–X": 2.43}, "Bader_charges": {"M": -0.12, "X": -0.11}, "gap_at_Γ_eV": {"r²SCAN+rVV10": 1.17, "PBE0-D3(BJ)": 2.23}}, "products": {"distances_Å": {"M–X": 3.48, "M–Y": 2.1, "Y–H": 5.62, "X–H": 1.5}, "Bader_charges": {"M": 0.14, "X": 0.7, "Y": -0.8, "H": -0.62}, "Y's_neighbours_Å": "Si 2.10", "gap_at_Γ_eV": {"r²SCAN+rVV10": 1.18, "PBE0-D3(BJ)": 2.24}}, "atoms_about_M_in_the_products_Å": "Si(M) 0.00 0.00 0.00; Cl(Y) -0.01 1.76 1.14; Si 1.74 -1.09 0.94; Si -1.81 -1.41 -0.30; Si 0.52 0.44 -2.26; Si(X) -3.40 0.26 -0.67; Si -2.55 2.23 -1.80; Si -4.20 0.67 1.53; H(H) -4.62 -0.16 -1.44; H -4.89 -1.21 -4.12; H -7.08 -1.27 -0.49; H -7.08 -0.81 -2.84", "rates": {"25 °C": {"free_energy_of_reaction_eV": -1.23}, "400 °C": {"free_energy_of_reaction_eV": -0.62}, "900 °C": {"free_energy_of_reaction_eV": 0.15}}}}, {"cell": 1, "atoms_M_and_X": [120, 81], "chosen_for": "being typical", "outcome": "The path has one saddle. The barrier counts from another minimum of the molecule's, which lies 0.73 eV under the path's start. M and X stay bonded in the products.", "over_the_free_gas_and_the_bare_film_eV": {"before the top": {"r²SCAN+rVV10": 0.17, "r²SCAN": 0.45, "rev-vdW-DF2": 0.15, "PBE0-D3(BJ)": 0.07}, "top": {"r²SCAN+rVV10": 1.08, "r²SCAN": 1.36, "rev-vdW-DF2": 0.94, "PBE0-D3(BJ)": 0.92}, "products": {"r²SCAN+rVV10": 0.71, "r²SCAN": 0.98, "rev-vdW-DF2": 0.57, "PBE0-D3(BJ)": 0.57}}, "barrier_eV": {"r²SCAN+rVV10": 0.91, "r²SCAN": 0.91, "rev-vdW-DF2": 0.79, "PBE0-D3(BJ)": 0.85}, "r²SCAN+rVV10": {"zero-point_energies_to_add_eV": {"before the top": 0.04, "top": -0.04, "products": 0.04}, "top's_imaginary_wavenumber_with_the_rest_of_the_film_held_per_cm": 629, "bare_film": {"M's_neighbours_Å": "H 1.51, Si 2.29, Si 2.30, Si 2.31", "X's_neighbours_Å": "Si 2.29, Si 2.30, Si 2.31, Si 2.39", "angles_at_X_from_M_degrees": [103, 113, 123], "distances_Å": {"M–X": 2.29}, "Bader_charges": {"M": 0.36, "X": -0.02}, "gap_at_Γ_eV": {"r²SCAN+rVV10": 1.17, "PBE0-D3(BJ)": 2.23}}, "before the top": {"distances_Å": {"M–X": 2.29, "M–Y": 3.84, "Y–H": 1.3, "X–H": 4.53}, "Bader_charges": {"M": 0.34, "X": -0.01, "Y": -0.34, "H": 0.28}, "Y's_neighbours_Å": "H 1.30", "gap_at_Γ_eV": {"r²SCAN+rVV10": 1.17, "PBE0-D3(BJ)": 2.23}}, "top": {"distances_Å": {"M–X": 2.41, "M–Y": 2.74, "Y–H": 1.66, "X–H": 1.78}, "Bader_charges": {"M": 0.38, "X": -0.09, "Y": -0.55, "H": -0.23}, "gap_at_Γ_eV": {"r²SCAN+rVV10": 1.13, "PBE0-D3(BJ)": 2.19}}, "products": {"distances_Å": {"M–X": 2.29, "M–Y": 2.38, "Y–H": 3.03, "X–H": 1.65}, "Bader_charges": {"M": 0.76, "X": -0.09, "Y": -0.72, "H": -0.74}, "Y's_neighbours_Å": "Si 2.38", "other_bonds_changed": {"made": {"Si–H(H)": 1}}, "gap_at_Γ_eV": {"r²SCAN+rVV10": 1.05, "PBE0-D3(BJ)": 2.1}}, "atoms_about_M_at_the_top_Å": "Si(M) 0.00 0.00 0.00; H -0.54 -1.33 -0.47; H(H) 1.69 0.42 0.50; Si -1.11 0.19 2.00; Si 0.51 1.17 -1.91; Si(X) 1.95 -1.34 0.46; Cl(Y) 1.62 2.05 0.83; H 1.99 1.03 -2.12; Si 1.64 -1.86 2.76; Si 1.85 -3.07 -1.07; Si 4.18 -0.74 0.18; H 0.97 4.31 1.67; H 3.14 3.61 -0.84", "rates": {"25 °C": {"log10_prefactor_per_s": 13.7, "log10_rate_once_there_per_s": -1.8, "log10_rate_at_1_bar_per_s": -12.1, "its_range_over_the_methods": [-16.9, -9.5], "free_energy_of_reaction_eV": 1.17}, "400 °C": {"log10_prefactor_per_s": 12.9, "log10_rate_once_there_per_s": 6.1, "log10_rate_at_1_bar_per_s": -2.3, "its_range_over_the_methods": [-4.4, -1.1], "free_energy_of_reaction_eV": 1.72}, "900 °C": {"log10_prefactor_per_s": 12.7, "log10_rate_once_there_per_s": 8.8, "log10_rate_at_1_bar_per_s": 1.3, "its_range_over_the_methods": [0.0, 1.9], "free_energy_of_reaction_eV": 2.42}}}}, {"cell": 2, "atoms_M_and_X": [41, 35], "chosen_for": "being typical", "outcome": "The path has 2 saddles. The barrier counts from another minimum of the molecule's, which lies 0.07 eV under the path's start. The products' lowest form is 0.24 eV under the path's own end.", "over_the_free_gas_and_the_bare_film_eV": {"before the top": {"r²SCAN+rVV10": 0.33, "r²SCAN": 0.63, "rev-vdW-DF2": 0.23, "PBE0-D3(BJ)": 0.18}, "top": {"r²SCAN+rVV10": 0.53, "r²SCAN": 0.84, "rev-vdW-DF2": 0.35, "PBE0-D3(BJ)": 0.49}, "products": {"r²SCAN+rVV10": -0.54, "r²SCAN": -0.28, "rev-vdW-DF2": -0.52, "PBE0-D3(BJ)": -0.76}}, "barrier_eV": {"r²SCAN+rVV10": 0.2, "r²SCAN": 0.2, "rev-vdW-DF2": 0.12, "PBE0-D3(BJ)": 0.31}, "r²SCAN+rVV10": {"zero-point_energies_to_add_eV": {"before the top": 0.0, "top": -0.07, "products": 0.06}, "top's_imaginary_wavenumber_with_the_rest_of_the_film_held_per_cm": 633, "each_step's_start,_saddle_and_end_over_the_path's_start,_at_the_search's_settings,_eV": [[0.0, 0.14, -0.26], [-0.26, -0.05, -0.7]], "bare_film": {"M's_neighbours_Å": "Si 2.31, Si 2.35, Si 2.41, Si 2.42", "X's_neighbours_Å": "Si 2.38, Si 2.41, Si 2.41, Si 2.53", "angles_at_X_from_M_degrees": [90, 107, 118], "distances_Å": {"M–X": 2.41}, "Bader_charges": {"M": 0.05, "X": -0.01}, "gap_at_Γ_eV": {"r²SCAN+rVV10": 1.36, "PBE0-D3(BJ)": 2.44}}, "before the top": {"distances_Å": {"M–X": 2.41, "M–Y": 3.82, "Y–H": 1.39, "X–H": 2.95}, "Bader_charges": {"M": 0.06, "X": 0.04, "Y": -0.48, "H": 0.2}, "Y's_neighbours_Å": "H 1.39", "gap_at_Γ_eV": {"r²SCAN+rVV10": 1.38, "PBE0-D3(BJ)": 2.47}}, "top": {"distances_Å": {"M–X": 2.57, "M–Y": 3.39, "Y–H": 1.67, "X–H": 2.23}, "Bader_charges": {"M": -0.01, "X": 0.02, "Y": -0.57, "H": -0.07}, "other_bonds_changed": {"made": {"Si(M)–H(H)": 1}}, "gap_at_Γ_eV": {"r²SCAN+rVV10": 0.96, "PBE0-D3(BJ)": 2.0}}, "products": {"distances_Å": {"M–X": 3.52, "M–Y": 2.11, "Y–H": 4.47, "X–H": 1.51}, "Bader_charges": {"M": 0.31, "X": 0.53, "Y": -0.8, "H": -0.64}, "Y's_neighbours_Å": "Si 2.11", "gap_at_Γ_eV": {"r²SCAN+rVV10": 1.37, "PBE0-D3(BJ)": 2.46}}, "atoms_about_M_at_the_top_Å": "Si(M) 0.00 0.00 0.00; H(H) 0.12 -0.74 1.58; Si -1.60 -0.21 -1.68; Si 0.09 2.34 -0.13; Si 2.22 -0.56 -0.82; Si(X) -1.98 0.00 1.64; Si -0.70 1.67 2.84; Cl(Y) 0.57 -1.18 3.13; Si -3.88 1.18 0.58; Si -2.67 -2.23 2.28; Si 0.76 -3.92 3.60", "rates": {"25 °C": {"log10_prefactor_per_s": 13.9, "log10_rate_once_there_per_s": 10.6, "log10_rate_at_1_bar_per_s": -2.2, "its_range_over_the_methods": [-7.3, 0.9], "free_energy_of_reaction_eV": -0.04}, "400 °C": {"log10_prefactor_per_s": 13.5, "log10_rate_once_there_per_s": 12.0, "log10_rate_at_1_bar_per_s": 2.3, "its_range_over_the_methods": [0.0, 3.7], "free_energy_of_reaction_eV": 0.54}, "900 °C": {"log10_prefactor_per_s": 13.4, "log10_rate_once_there_per_s": 12.5, "log10_rate_at_1_bar_per_s": 4.1, "its_range_over_the_methods": [2.8, 4.8], "free_energy_of_reaction_eV": 1.29}}}}, {"cell": 2, "atoms_M_and_X": [64, 80], "chosen_for": "being typical", "no_result": "r²SCAN+rVV10 gave no result here. The products fell back."}, {"cell": 2, "atoms_M_and_X": [93, 32], "chosen_for": "being typical", "no_result": "r²SCAN+rVV10 gave no result here. The products fell back."}, {"cell": 3, "atoms_M_and_X": [47, 112], "chosen_for": "a low top", "outcome": "The path has one saddle.", "over_the_free_gas_and_the_bare_film_eV": {"before the top": {"r²SCAN+rVV10": -0.4, "r²SCAN": -0.11, "rev-vdW-DF2": -0.42, "PBE0-D3(BJ)": -0.43}, "top": {"r²SCAN+rVV10": 0.2, "r²SCAN": 0.5, "rev-vdW-DF2": 0.08, "PBE0-D3(BJ)": 0.28}, "products": {"r²SCAN+rVV10": -0.22, "r²SCAN": 0.05, "rev-vdW-DF2": -0.29, "PBE0-D3(BJ)": -0.27}}, "barrier_eV": {"r²SCAN+rVV10": 0.6, "r²SCAN": 0.61, "rev-vdW-DF2": 0.51, "PBE0-D3(BJ)": 0.71}, "r²SCAN+rVV10": {"zero-point_energies_to_add_eV": {"before the top": 0.02, "top": -0.04, "products": 0.05}, "top's_imaginary_wavenumber_with_the_rest_of_the_film_held_per_cm": 367, "bare_film": {"M's_neighbours_Å": "Si 2.33, Si 2.33, Si 2.37, Si 2.43", "X's_neighbours_Å": "Si 2.33, Si 2.38, Si 2.43, Si 2.47", "angles_at_X_from_M_degrees": [89, 111, 134], "distances_Å": {"M–X": 2.33}, "Bader_charges": {"M": 0.02, "X": 0.1}, "gap_at_Γ_eV": {"r²SCAN+rVV10": 1.25, "PBE0-D3(BJ)": 2.33}}, "before the top": {"distances_Å": {"M–X": 2.33, "M–Y": 3.48, "Y–H": 1.3, "X–H": 2.72}, "Bader_charges": {"M": 0.01, "X": 0.05, "Y": -0.34, "H": 0.28}, "Y's_neighbours_Å": "H 1.30", "gap_at_Γ_eV": {"r²SCAN+rVV10": 1.26, "PBE0-D3(BJ)": 2.33}}, "top": {"distances_Å": {"M–X": 2.53, "M–Y": 2.99, "Y–H": 1.94, "X–H": 1.73}, "Bader_charges": {"M": 0.28, "X": 0.28, "Y": -0.64, "H": -0.6}, "other_bonds_changed": {"made": {"Si(M)–H(H)": 1}}, "gap_at_Γ_eV": {"r²SCAN+rVV10": 1.27, "PBE0-D3(BJ)": 2.33}}, "products": {"distances_Å": {"M–X": 2.83, "M–Y": 2.22, "Y–H": 2.54, "X–H": 1.55}, "Bader_charges": {"M": 0.69, "X": 0.41, "Y": -0.75, "H": -0.73}, "Y's_neighbours_Å": "Si 2.22", "gap_at_Γ_eV": {"r²SCAN+rVV10": 1.28, "PBE0-D3(BJ)": 2.35}}, "atoms_about_M_at_the_top_Å": "Si(M) 0.00 0.00 0.00; H(H) -1.68 0.28 0.26; Si 1.27 0.27 1.89; Si 1.60 0.95 -1.46; Si 0.55 -2.26 -0.61; Si(X) -1.89 1.18 -1.20; Si 2.93 -0.04 0.23; Cl(Y) -2.33 -0.98 1.59; Si -1.71 -0.60 -2.89; Si -1.41 3.50 -1.33; Si -4.18 1.64 -0.51; H -4.16 2.45 -1.79; H -3.41 -3.67 2.30", "rates": {"25 °C": {"log10_prefactor_per_s": 13.4, "log10_rate_once_there_per_s": 3.1, "log10_rate_at_1_bar_per_s": 2.9, "its_range_over_the_methods": [-1.8, 4.7], "free_energy_of_reaction_eV": 0.24}, "400 °C": {"log10_prefactor_per_s": 12.7, "log10_rate_once_there_per_s": 8.2, "log10_rate_at_1_bar_per_s": 4.8, "its_range_over_the_methods": [2.6, 5.8], "free_energy_of_reaction_eV": 0.79}, "900 °C": {"log10_prefactor_per_s": 12.5, "log10_rate_once_there_per_s": 9.9, "log10_rate_at_1_bar_per_s": 5.6, "its_range_over_the_methods": [4.4, 6.1], "free_energy_of_reaction_eV": 1.49}}}}, {"cell": 3, "atoms_M_and_X": [106, 111], "chosen_for": "being typical", "outcome": "By DFT, the molecule splits at another bond first, so only these products are given, as DFT relaxed them from the potential's.", "over_the_free_gas_and_the_bare_film_eV": {"products": {"r²SCAN+rVV10": 1.08, "r²SCAN": 1.37, "rev-vdW-DF2": 0.89, "PBE0-D3(BJ)": 0.78}}, "r²SCAN+rVV10": {"zero-point_energies_to_add_eV": {"products": 0.06}, "bare_film": {"M's_neighbours_Å": "Si 2.35, Si 2.35, Si 2.37, Si 2.45", "X's_neighbours_Å": "Si 2.37, Si 2.37, Si 2.38, Si 2.38", "angles_at_X_from_M_degrees": [90, 96, 116], "distances_Å": {"M–X": 2.37}, "Bader_charges": {"M": 0.0, "X": 0.03}, "gap_at_Γ_eV": {"r²SCAN+rVV10": 1.25, "PBE0-D3(BJ)": 2.33}}, "products": {"distances_Å": {"M–X": 3.86, "M–Y": 2.13, "Y–H": 4.18, "X–H": 1.5}, "Bader_charges": {"M": 0.31, "X": 0.71, "Y": -0.81, "H": -0.66}, "Y's_neighbours_Å": "Si 2.13", "gap_at_Γ_eV": {"r²SCAN+rVV10": 1.19, "PBE0-D3(BJ)": 2.25}}, "atoms_about_M_in_the_products_Å": "Si(M) 0.00 0.00 0.00; Cl(Y) -0.03 0.66 2.02; Si 1.21 1.93 -0.45; Si -2.28 0.66 0.04; Si 1.40 -2.05 0.05; Si -1.73 -2.36 2.20; Si(X) 0.18 -1.68 3.47; Si 2.08 -2.48 2.30; Si 1.00 0.29 4.57; H(H) -0.11 -2.63 4.60; Si 1.33 -1.15 6.41; Si -1.22 -4.84 4.95; Si 1.16 -5.02 4.80; Si 2.24 -3.29 6.10; Si -1.46 -3.68 7.01", "rates": {"25 °C": {"free_energy_of_reaction_eV": 1.58}, "400 °C": {"free_energy_of_reaction_eV": 2.16}, "900 °C": {"free_energy_of_reaction_eV": 2.9}}}}], "run_times": ["r²SCAN+rVV10 relaxation of the film alone, in VASP, 3 runs (120 atoms): 260 to 339 s each on 16 vCPUs (AMD EPYC, Intel Xeon).", "a search for the reaction's paths with the learned potential PET-MAD and D3(BJ), 3 runs (122 atoms): 7,729 to 9,288 s each on 8 vCPUs (AMD EPYC).", "r²SCAN+rVV10 search for the saddle and its two sides, in VASP, with the learned potential PET-MAD choosing the steps, 8 runs (122 atoms): 718 to 11,941 s each on 16 vCPUs (AMD EPYC, Intel Xeon).", "r²SCAN+rVV10 relaxation of the products, in VASP, with the learned potential PET-MAD choosing the steps, 8 runs (122 atoms): 253 to 718 s each on 16 vCPUs (AMD EPYC, Intel Xeon).", "r²SCAN+rVV10 relaxation of the film once the gas is taken out, in VASP, with the learned potential PET-MAD choosing the steps, 6 runs (120 atoms): 280 to 620 s each on 16 vCPUs (AMD EPYC, Intel Xeon).", "a search for the molecule's other poses with the learned potential PET-MAD and D3(BJ), 4 runs (122 atoms): 48 to 130 s each on 4 vCPUs (AMD EPYC, Intel Xeon).", "single points in r²SCAN+rVV10, then rev-vdW-DF2, then r²SCAN, then PBE0-D3(BJ), in VASP, 18 runs (2 to 122 atoms): 176 to 2,616 s each on 16 vCPUs (AMD EPYC, Intel Xeon).", "r²SCAN+rVV10 vibrations of the reacting atoms, by finite differences, in VASP, 20 runs (120 to 122 atoms): 805 to 4,363 s each on 16 vCPUs (AMD EPYC, Intel Xeon).", "r²SCAN+rVV10 single points with no spin, opposed spins and as a triplet, in VASP, 10 runs (122 atoms): 511 to 1,539 s each on 16 vCPUs (AMD EPYC, Intel Xeon).", "r²SCAN+rVV10 relaxation of the intact molecule, in VASP, with the learned potential PET-MAD choosing the steps (122 atoms): 144 s on 16 vCPUs (AMD EPYC).", "r²SCAN+rVV10 relaxation and vibrations of the free gas, in VASP (2 atoms): 303 s on 16 vCPUs (Intel Xeon)."]}